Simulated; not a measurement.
{"formula": "Nb6VMo", "space_group": "I4/mmm", "property": "orbital make-up of the electronic states", "method": {"name": "r²SCAN, with Löwdin's projections of the states", "program": "our DFT code", "known_error": "In our tests on 61 crystals, our DFT code and VASP agreed within 0.05 eV on a centre and 1 point on a share nine times in ten, but another choice of orbitals often changes a share by 10 to 60% of itself, and typically moves a centre by 0.1 eV, or by 0.3 for an early metal's d and 0.7 for a metal's p."}, "notes": ["Our DFT code projects the states on free atoms' orbitals, made orthogonal by Löwdin's method, and our own script averages over energy, so counts and shares are approximate.", "A shell's centre is the mean energy of the middle 80% of its filled states, over all its element's atoms, and its marks are the means around their 10% and 90% points. Its count includes its share of the bonds, so a formally empty shell has one too.", "Energies are from the Fermi level, and states are counted down to −17 eV. A shell may have gaps between its marks, so its centre is a mean and needn't be a level. Weight in a distant band can pull a mark far out, and the centre too.", "Densities of states are of both spins, and are converged to about 5%, except beside narrow peaks and in dips. Those at the Fermi level are averaged over about 0.1 eV, so beside a steep edge they take in its tail.", "The rest of the states lies in shells that aren't named, such as most elements' outer s, or in no orbital, as between the atoms. Most metals' empty p shells aren't projected on, so their neighbours' counts and shares take in part of that weight.", "The remaining notes are on the crystal's structure and ground state.", "r²SCAN can give a metal moments that are too large, or that the real one lacks, and can choose the wrong order."], "caution": "The crystal's structure or ground state is in some doubt; see the notes after the results.", "values": {"filled_shells": {"Nb 4d": {"electrons_per_atom": 4.3, "centre_eV": -1.79, "lower_mark_eV": -3.4, "upper_mark_eV": -0.4}, "V 3d": {"electrons_per_atom": 3.8, "centre_eV": -1.42, "lower_mark_eV": -3.0, "upper_mark_eV": -0.3}, "Mo 4d": {"electrons_per_atom": 5.3, "centre_eV": -1.93, "lower_mark_eV": -3.4, "upper_mark_eV": -0.5}}, "states_at_the_fermi_level_per_eV_per_atom": 1.11, "mean_states_per_eV_per_atom_in_ranges_from_the_fermi_level": {"−1.5 to 0 eV": 1.37, "−0.3 to 0 eV": 1.33, "0 to 0.3 eV": 0.94, "0 to 1.5 eV": 0.64}, "shares_at_the_fermi_level_percent": {"Nb 4d": 65, "V 3d": 14, "Mo 4d": 7, "the rest": 14}, "states_at_the_fermi_level_per_eV_per_atom_of_its_element": {"Nb 4d": 0.96, "V 3d": 1.23, "Mo 4d": 0.64}}, "structure": {"cell": {"a": 4.595, "c": 13.053}, "sites": [["Nb", "4e", 0, 0, 0.248], ["Nb", "8g", 0, 0.5, 0.1211], ["V", "2a", 0, 0, 0], ["Mo", "2b", 0, 0, 0.5]], "relaxed_in": "r²SCAN", "starting_structure": "a calculated one from the Alexandria database"}, "ground_state": {"method": "r²SCAN", "program": "our DFT code", "energy_above_hull_meV_per_atom": 28, "magnetic_order": "ferromagnetic", "kind_of_order_is_decided_in_this_method": false}, "notes_on_the_results": {"notes": ["Within 1.5 eV of the Fermi level the density of states, per eV and atom and averaged over about 0.1 eV, is highest (1.74) at the lower end of that range. Within 1.5 eV of the Fermi level it is lowest (0.45) at +1.25 eV.", "The remaining notes are on the crystal's structure and ground state.", "The magnetic order is undecided, since the lowest states are too close to rank with confidence."]}, "run_times": {"this_property": ["Our DFT code, r²SCAN single point with density of states (8 atoms, 8×8×8 k-mesh, 15×15×15 k-mesh for the density of states, spin-polarised): 38 s on 16 vCPUs (Intel Xeon)."]}}